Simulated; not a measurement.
{"formula": "CaTi2S4", "space_group": "C2/m", "property": "band gap", "method": {"name": "HSE06, without phonons or spin–orbit coupling", "program": "dft", "known_error": "In our tests on 44 magnetic insulators of 3d metals, HSE06 missed the measured gap, mostly an edge of absorption, by 0.7 eV on average, and was usually too wide."}, "notes": ["The least direct gap is taken within one spin.", "HSE06's band edges were sought on its k-mesh, at points where the ground state's bands lie at or near their edges, and where its own levels pointed to a narrower gap. So a place that symmetry doesn't fix is usually taken from those bands, and is only rough.", "HSE06 can hold up moments and open a false gap in a compound that is really a metal, as many with one d electron or a mixed valence are.", "Coordinates of k are in the reciprocal axes of the conventional cell.", "The remaining notes are on the crystal's structure and ground state.", "Without a U, r²SCAN can turn an insulating sulfide or selenide with moments into a metal, as r²SCAN did GaV₄S₈ in our tests, though most such metals had no gap in HSE06 either.", "r²SCAN can give a metal moments that are too large, or that the real one lacks, and can choose the wrong order."], "caution": "The crystal's structure or ground state is in some doubt; see the notes after the results.", "values": {"band_gap_eV": 0.91, "gap_type": "indirect", "valence_top_at": "near k = (0.67, 0, 0.27)", "conduction_bottom_at": "zone-boundary point k = (1, 0, 0)", "least_direct_gap_eV": 1.02, "least_direct_gap_at": "near k = (1.11, 0, −0.13)", "sizes_of_the_largest_moments_within_atomic_spheres_μB": {"Ti": 0.77}}, "structure": {"cell": {"a": 14.177, "b": 3.594, "c": 6.061, "beta": 111.67}, "sites": [["Ca", "2a", 0, 0, 0], ["Ti", "4i", 0.2578, 0, 0.2872], ["S", "4i", 0.1344, 0, 0.4808], ["S", "4i", 0.3487, 0, -0.0038]], "relaxed_in": "r²SCAN", "starting_structure": "a calculated one from the Materials Project"}, "ground_state": {"method": "r²SCAN", "program": "dft", "energy_above_hull_meV_per_atom": 56, "band_gap_eV": 0.0, "magnetic_order": "ferromagnetic", "kind_of_order_is_decided_in_this_method": false}, "notes_on_the_results": {"notes": ["At their nearest, the two edges' k-points lie 0.28 Å⁻¹ apart.", "Both edges belong to the majority spin.", "HSE06 was started in more than one way, since it can stay in whichever state of an open shell it begins with.", "The run that is given began from a filling of the orbitals that a search in PBEsol+U had found, with a U on the d or f orbitals in its semilocal first stage alone.", "It ends 1.1 meV per atom below the state that HSE06 reaches from r²SCAN's moments alone, on the same structure, though in another build of the DFT code.", "Its run allowed the orbitals less symmetry than the structure, which wasn't relaxed in that state.", "If they have broken that symmetry, a distortion would probably widen the gap, and an edge may lie at only some of the k-points that the structure makes equivalent.", "Another state of the electrons lies only 1.1 meV per atom above this one in HSE06, and has a gap of about 1.1 eV, so the result hangs on a very small difference in energy.", "The structure was relaxed as a metal's, since r²SCAN leaves it no gap.", "The remaining notes are on the crystal's structure and ground state.", "The magnetic order is undecided, since the lowest states are too close to rank with confidence."]}, "run_times": {"this_property": ["HSE06 single point with band energies (7 atoms, 135 k-points, bands at 12 k-points, spin-polarised): 59 s on 16 vCPUs (Intel Xeon).", "PBEsol+U single point (7 atoms, 16 k-points, spin-polarised): 15 s on 4 vCPUs (Intel Xeon).", "PBEsol+U single point (7 atoms, 16 k-points, spin-polarised): 34 s on 16 vCPUs (Intel Xeon).", "PBEsol+U search for the lowest filling of the orbitals (7 atoms, 16 k-points, spin-polarised, light settings): 59 s on 4 vCPUs (Intel Xeon).", "HSE06 single point with band energies, 2 runs (7 atoms, 135 k-points, spin-polarised): 4.7 min (bands at 10 k-points) and 15 min (bands at 12 k-points) on 16 vCPUs (Intel Xeon).", "Together these used 5.8 vCPU-hours."]}}